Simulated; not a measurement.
{"formula": "MgRuSb", "space_group": "Pnma", "property": "relaxed structure and formation energy", "method": {"name": "r²SCAN", "program": "dft", "known_error": "On compounds other than oxides and halides in our tests, it missed measured formation enthalpies by 0.06 eV per atom and volumes by 1.6% on average. Its competing phases and elements may have used any of our builds. Put on one zero, their energies agreed within 0.13 meV per atom in nine of ten, but about one magnetic run in fifty ended in another state."}, "notes": ["A learned potential took the relaxation's first steps, and DFT finished it. No distortion of lower symmetry was looked for, except any that an order of spins or orbitals brings, so the crystal may be unstable against one.", "The values with spin–orbit coupling rest on a further run, with no atom moved. All the others leave it out.", "The hull is built from a list of measured and predicted phases of these elements, in the same method. Most of those were relaxed by a learned potential and then loosely by DFT, which in a few left the potential's cell as it was.", "In our tests the cohesive energies of 22 transition metals missed by 0.4 eV per atom on average, and a compound carries its elements' errors in proportion.", "The states at the Fermi level are averaged over about 0.1 eV.", "The formation energy is relative to hcp Mg, hcp Ru and rhombohedral Sb."], "structure": {"cell": {"a": 7.078, "b": 4.448, "c": 7.294}, "sites": [["Mg", "4c", 0.0139, 0.25, 0.1848], ["Ru", "4c", 0.3557, 0.25, 0.9618], ["Sb", "4c", 0.2137, 0.25, 0.6306]], "relaxed_in": "r²SCAN", "before_relaxation": {"source": "a calculated one from the Alexandria database", "space_group": "Pnma", "cell": {"a": 7.09, "b": 4.487, "c": 7.356}, "sites": [["Mg", "4c", 0.0106, 0.25, 0.1801], ["Ru", "4c", 0.3532, 0.25, 0.9653], ["Sb", "4c", 0.2117, 0.25, 0.6344]]}}, "values": {"formation_energy_eV_per_atom": -0.263, "energy_above_hull_meV_per_atom": 101, "cohesive_energy_eV_per_atom": 3.78, "band_gap_eV": 0.0, "states_at_fermi_level_per_eV_per_atom": 0.5, "unenhanced_sommerfeld_coefficient_mJ_per_K2_per_mol_of_atoms": 1.17, "density_g_per_cm3": 7.15, "volume_Å3_per_atom": 19.14, "magnetic_order": "none", "formation_energy_with_spin_orbit_eV_per_atom": -0.26, "band_gap_with_spin_orbit_eV": 0.0, "states_at_fermi_level_with_spin_orbit_per_eV_per_atom": 0.5, "dimensions_of_bonding": 3, "is_polar": false, "nearest_neighbours_Å": {"Ru–Sb": 2.59, "Mg–Ru": 2.81}, "neighbours": {"Mg": "6 Ru (4 at 2.81 to 3.14 and 2 at 3.60 Å), 5 Sb (2 at 2.97, 2 at 3.06 and 1 at 3.13 Å) and 2 Mg at 3.50 Å [1 more Sb at 3.55 Å]", "Ru": "4 Sb (2 at 2.59 and 2 at 2.62 Å), 6 Mg (4 at 2.81 to 3.14 and 2 at 3.60 Å) and 2 Ru at 3.07 Å", "Sb": "4 Ru (2 at 2.59 and 2 at 2.62 Å) and 5 Mg (2 at 2.97, 2 at 3.06 and 1 at 3.13 Å) [1 more Mg at 3.55 Å]"}, "shortest_distances_of_other_pairs_Å": {"Sb–Sb": 3.94}, "lowest_mixture_of_other_formulas": [{"formula": "Mg3Sb2", "space_group": "Ia-3", "share_of_atoms": 0.556, "formation_energy_eV_per_atom": -0.517, "structure_is_from": "the Materials Project"}, {"formula": "Ru", "share_of_atoms": 0.278}, {"formula": "RuSb2", "space_group": "Pnnm", "share_of_atoms": 0.167, "formation_energy_eV_per_atom": -0.286, "structure_is_from": "the Materials Project"}], "energy_above_that_mixture_meV_per_atom": 72}, "notes_on_the_results": {"notes": ["The crystal lies 101 meV per atom above another structure of this formula, one from Alexandria in space group P4/nmm. That structure has a formation energy of −0.364 eV per atom and 19.5 Å³ per atom, and is listed with 6 atoms in its primitive cell. On its own mesh of k-points, that structure's gap is zero in r²SCAN.", "The Mg₃Sb₂ in the mixture lies 21 meV per atom below its usual form, which is in space group P-3m1 (COD 1539534).", "No lower state came from starting with parallel or opposed spins."]}, "run_times": {"relaxation_and_ground_state": ["The learned potential PET-MAD, first guess at the structure, which DFT may not use (12 atoms): 17 s on 4 vCPUs (AMD EPYC).", "r²SCAN single point, 9 runs (12 atoms): from 6 s (160 k-points, light settings) to 20 s (144 k-points, spin-polarised, light settings) on 4 vCPUs (AMD EPYC), summing to 99 s.", "r²SCAN single point, 4 runs: from 6 s (12 atoms, 400 k-points) to 15 s (24 atoms, 80 k-points, spin-polarised, light settings) on 16 vCPUs, summing to 37 s.", "r²SCAN relaxation (12 atoms, 168 k-points, 7 steps): 14 s on 16 vCPUs (Intel Xeon).", "r²SCAN single point with band energies (12 atoms, 192 k-points, bands at 198 k-points): 10 s on 16 vCPUs (Intel Xeon).", "r²SCAN single point with density of states (12 atoms, 108 k-points, 864-point k-mesh for the density of states): 6 s on 16 vCPUs (AMD EPYC).", "r²SCAN+SOC single point with density of states (12 atoms, 108 k-points, 864-point k-mesh for the density of states): 27 s on 16 vCPUs (AMD EPYC).", "Together these used 33 vCPU-minutes."]}}